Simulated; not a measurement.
{"material": "amorphous Si₉₁La₉ oxide", "nominal_atomic_percent": {"La": 3.05, "O": 66.16, "Si": 30.8}, "how_its_cells_were_made": "The learned potential PET-MAD-S 1.6 cooled 6 melts of about 100 atoms (starting temperature 4000 to 4400 K) at 88 to 97 K/ps, with its pressure corrected to DFT's, to 45% of their starting temperature, and then to 300 K in a few ps. VASP, in r²SCAN+rVV10 without spin, then relaxed each glass's atoms and volume at 0 K. Springs kept the hot anions from pairing. So fast a quench leaves more disorder than a real glass has, and the composition may really crystallise or unmix.", "cell": "Number 3 of 6. One cell's values scatter about the glass's.", "atoms_in_the_cell": {"La": 4, "O": 66, "Si": 30}, "structure": {"method": "A learned potential's quench, last relaxed in r²SCAN+rVV10 by our DFT code.", "cubic_cell_side_angstrom": 11.251, "positions_angstrom": {"La": [[1.71, 4.21, 4.91], [2.92, 1.13, 2.86], [4.96, 1.68, 11.09], [10.74, 10.43, 3.73]], "O": [[1.15, 6.2, 9.12], [5.08, 1.78, 2.44], [3.6, 10.46, 7.47], [8.55, 10.27, 0.47], [8.95, 7.68, 0.51], [10.96, 2.07, 9.27], [8.65, 6.69, 3.94], [1.82, 9.8, 0.06], [7.12, 1.01, 1.22], [7.6, 5.7, 10.91], [11.24, 8.32, 10.13], [7.35, 7.56, 6.83], [10.62, 9.24, 1.86], [0.81, 2.66, 7.04], [10.5, 5.42, 2.53], [6.24, 9.7, 5.87], [7.62, 0.96, 6.39], [3.78, 10.87, 1.38], [0.74, 6.51, 0.62], [5.73, 0.58, 7.98], [2.82, 2.39, 0.63], [4.33, 11.12, 9.97], [4.81, 7.49, 6.41], [3.66, 2.92, 4.51], [8.74, 9.78, 7.26], [1.39, 0.11, 6.4], [9.52, 0.61, 2.38], [5.43, 4.89, 0.74], [6.5, 10.95, 3.46], [1.8, 3.5, 9.56], [0.98, 7.75, 6.88], [10.04, 6.02, 10.09], [4.12, 8.55, 11.04], [9.19, 1.52, 11.1], [0.74, 1.89, 4.57], [2.18, 1.14, 8.64], [6.24, 4.24, 4.18], [7.49, 2.1, 3.6], [6.34, 7.69, 4.31], [5.63, 2.92, 6.35], [8.99, 4.18, 4.28], [2.89, 7.57, 4.6], [10.16, 0.69, 6.27], [1.73, 5.09, 2.9], [4.27, 9.75, 4.12], [1.27, 9.96, 8.66], [7.68, 4.24, 1.97], [4.19, 5.2, 5.19], [6.8, 6.71, 1.99], [5.12, 0.67, 5.39], [8.94, 0.63, 8.67], [3.05, 8.46, 2.1], [10.87, 10.94, 10.35], [2.65, 6.0, 6.85], [5.37, 9.04, 8.78], [4.92, 6.41, 9.78], [4.87, 3.62, 9.83], [10.52, 8.61, 5.03], [9.81, 7.3, 7.26], [8.24, 7.84, 9.25], [3.05, 5.02, 11.14], [1.84, 10.13, 3.7], [3.05, 7.88, 8.67], [10.87, 5.96, 5.18], [8.15, 8.89, 2.67], [0.74, 3.98, 0.74]], "Si": [[4.41, 7.94, 9.58], [7.49, 7.51, 3.19], [8.84, 0.16, 7.14], [7.62, 3.7, 3.51], [5.54, 10.53, 4.68], [0.21, 6.74, 10.35], [6.21, 8.09, 5.87], [0.41, 1.36, 6.05], [6.91, 5.38, 1.09], [8.67, 6.82, 10.45], [6.03, 1.34, 6.57], [2.94, 8.94, 3.64], [4.81, 10.59, 8.57], [3.67, 6.65, 5.7], [8.55, 8.2, 7.69], [9.78, 5.57, 3.96], [4.59, 5.0, 10.58], [10.86, 7.46, 6.04], [2.12, 3.68, 11.17], [0.71, 9.76, 10.17], [8.69, 0.54, 1.04], [3.23, 9.46, 0.8], [4.97, 3.73, 5.04], [0.66, 5.29, 1.71], [2.13, 11.0, 7.8], [9.14, 9.03, 1.34], [9.99, 0.94, 9.85], [1.92, 7.0, 7.96], [1.15, 2.38, 8.66], [6.52, 1.15, 2.73]]}}, "density": {"method": "The volume that VASP's r²SCAN+rVV10 gave after the learned potential's quench.", "known_error": "It was 4% from the measured density (root mean square) in 45 oxide glasses and dense films.", "g_per_cm3": 2.86}, "thermal_conductivity": {"method": "Calculated by the harmonic theory of Allen and Feldman, in r²SCAN+rVV10 without spin, by our plane-wave PAW DFT code. That relaxed the cell's atoms again at its volume, to 0.003 eV/Å, and found its force constants by perturbation theory, at 500 eV and Γ. They were interpolated to 4×4×4 wavevectors, with the long-ranged forces of the Born charges. A mode's diffusivity sums its couplings to the others by the heat flux, and we gave that sum's delta function a Gaussian's standard deviation of 1.5 meV, which is four spacings of the lower half of the modes. The modes have Bose–Einstein statistics, and the structure is frozen at every temperature. Anharmonicity, the long free paths of sound waves, any electrons' heat and a film's interfaces are left out.", "known_error": "It usually reads low, and it failed its check on films. For about 55 bulk oxide glasses at room temperature, it gave a median 0.8 of the measured value, and 0.65 to 1.1 for eight in ten. About a quarter of those were measured as diffusivities, which we multiplied by our own heat capacities. For 19 oxide and nitride films the median was 0.8 too, but that range was 0.5 to 1.6, and it predicted the changes between one laboratory's films no better than assuming none. In–Zn and In–Ga–Zn oxides read 0.45 to 0.75, and no oxide of Hf or Zr could be checked. Other temperatures are nearly unchecked, and the cold values can be much lower still, as Si₃N₄'s was at 100 K.", "at_300_k_w_per_m_k": 0.775, "along_x_y_and_z_at_300_k_w_per_m_k": [0.769, 0.71, 0.844], "by_temperature_w_per_m_k": {"100 K": 0.377, "150 K": 0.527, "200 K": 0.634, "250 K": 0.714, "300 K": 0.775, "400 K": 0.859, "500 K": 0.913, "600 K": 0.949}}, "dielectric_response": {"method": "Perturbation theory in r²SCAN+rVV10 by our DFT code, on a shifted 2×2×2 mesh, with the ions' part from the harmonic modes at Γ. One soft mode can dominate that part in a cell.", "known_error": "These weren't themselves checked against measurements. In 356 oxide cells both constants were a median 2% above those of a method in VASP, whose static constant erred by about 25% against measured oxides. That one was 1.6 to 1.8 times too high for five of nine films with much La or Zr, and only 0.4 to 0.6 of the four highest measured constants, those of Nb₂O₅, SrTa₂O₆, LaLuO₃ and a bismuth borate.", "electronic_dielectric_constant": 2.44, "static_dielectric_constant": 5.86, "mean_born_charges_e": {"La": 3.69, "O": -1.71, "Si": 3.26}}, "run_times": ["r²SCAN+rVV10 relaxation, perturbation theory with a field and Allen–Feldman sums in our DFT code (100 atoms): 437 s on 16 vCPUs (AMD EPYC)."]}